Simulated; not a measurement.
{"formula": "AgMnAs2O7", "space_group": "C2", "property": "lattice thermal conductivity", "of": {"temperature_K": 300}, "method": {"name": "harmonic phonons by finite displacements in r²SCAN+U", "program": "Our DFT code for the forces and phonopy 4.13 for the interpolation, with our own scripts for the force constants and sums", "known_error": "In our tests of r²SCAN, 11 of 136 crystals with a measured structure had an imaginary mode, and in 7 crystals whose lowest mode was at 20i to 73i cm⁻¹, VASP's lay within 9 cm⁻¹ of it."}, "notes": ["Wavevectors q are in the reciprocal axes of the conventional cell. After ≡ comes the shortest equivalent one.", "The remaining notes are on the crystal's structure and ground state.", "In our tests on oxides, the gap in r²SCAN with a U missed measured ones by 0.5 eV on average, and was about as often too wide as too narrow.", "r²SCAN+U can choose the wrong magnetic order, or give one to a crystal that really has none."], "caution": "Some of these results are doubtful; see the notes after them.", "values": {"conductivity_W_per_m_K": null}, "structure": {"cell": {"a": 6.847, "b": 8.619, "c": 4.747, "beta": 98.81}, "sites": [["Ag", "2a", 0, 0, 0], ["Mn", "2a", 0, 0.3879, 0], ["As", "4c", 0.2195, 0.7268, 0.4156], ["O", "2b", 0, 0.8094, 0.5], ["O", "4c", 0.1262, 0.2165, 0.2759], ["O", "4c", 0.1741, 0.5605, 0.2444], ["O", "4c", 0.2203, 0.3755, 0.7938]], "relaxed_in": "r²SCAN+U (U = 1.7 eV on Mn)", "starting_structure": "a calculated one from the Open Quantum Materials Database"}, "ground_state": {"method": "r²SCAN+U", "program": "our DFT code", "energy_above_hull_meV_per_atom": 24, "magnetic_order": "antiferromagnetic", "kind_of_order_is_decided_in_this_method": false}, "notes_on_the_results": {"notes": ["No conductivity was calculated, since the Boltzmann equation needs every phonon to be real.", "There are imaginary modes at 1 of the 6 wavevectors that were calculated. The lowest calculated mode is 57i cm⁻¹ at the zone-boundary point q = (1, 0, 0) ≡ (0, 1, 0). It has 52% of its kinetic energy on O and 46% on As. O moves furthest. So the crystal would distort at 0 K, unless zero-point motion prevents it. Heat can make such a structure stable, which harmonic phonons can't show.", "The remaining notes are on the crystal's structure and ground state.", "The magnetic order is undecided, since the lowest states are too close to rank with confidence.", "The gap depends on the order: in r²SCAN+U and on the same k-points, another state, with a net moment of 4.0 μB per formula unit, has a gap that is 0.20 eV narrower."]}, "run_times": {"this_property": ["Our DFT code, r²SCAN+U single point, 155 runs (spin-polarised): from 23 s (22 atoms, 192 k-points) to 4.5 min (44 atoms, 96 k-points) on 16 vCPUs, summing to 2.7 h.", "Our DFT code, PBEsol+U single point, 4 runs (22 atoms, spin-polarised): from 9 s (24 k-points, light settings) to 23 s (36 k-points) on 4 vCPUs (AMD EPYC), summing to 60 s.", "Our DFT code, PBEsol+U single point (22 atoms, 320 k-points, spin-polarised): 25 s on 16 vCPUs (AMD EPYC).", "Our DFT code, PBEsol+U search for the lowest filling of the orbitals, 2 runs (22 atoms, 12 k-points, spin-polarised, light settings): 9 to 10 s each on 4 vCPUs (AMD EPYC).", "Our DFT code, PBEsol+U relaxation, 2 runs (22 atoms, spin-polarised): 19 s (147 k-points, 2 steps) and 32 s (75 k-points, 9 steps) on 16 vCPUs (AMD EPYC).", "Our DFT code, PBEsol+U single point with band energies (22 atoms, 320 k-points, bands at 222 k-points, spin-polarised): 1.7 min on 16 vCPUs (AMD EPYC).", "phonopy, phonon spectrum and thermal properties from given force constants (11 atoms): 2 s on 4 vCPUs (Intel Xeon).", "phonopy, phonon density of states from given force constants (11 atoms): 2 s on 4 vCPUs (Intel Xeon).", "Together these used 45 vCPU-hours."]}}